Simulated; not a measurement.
{"formula": "RhGa3", "space_group": "P4_2/mnm", "property": "electric field gradients and quadrupole couplings", "method": {"name": "r²SCAN", "program": "dft", "known_error": "In our tests on 74 crystals, 83 quadrupole couplings of various elements lay typically 10% from the measured ones, and within 25% four times in five, though small ones can be far off."}, "notes": ["The gradients are for atoms at rest. Vzz is the tensor's principal value of largest size. A coupling is the size of eQVzz/h, for the isotope's tabulated quadrupole moment Q (Stone, IAEA, INDC(NDS)-0833, 2021). A site's number counts its element's sites in the structure's order."], "caution": "Some of these results are doubtful; see the notes after them.", "structure": {"cell": {"a": 6.482, "c": 6.58}, "sites": [["Rh", "4f", 0.1597, 0.1597, 0], ["Ga", "4c", 0, 0.5, 0], ["Ga", "8j", 0.357, 0.357, 0.2489]], "relaxed_in": "r²SCAN", "starting_structure": "a calculated one from the Materials Project"}, "values": {"sites": {"Rh": {"Vzz_1e21_V_per_m2": -1.41, "asymmetry": 0.64}, "Ga1": {"Vzz_1e21_V_per_m2": -19.2, "asymmetry": 0.03, "Vzz_axis": "at right angles to c (towards a neighbouring Rh)", "isotope": "69Ga", "quadrupole_coupling_size_MHz": 79.4, "highest_NQR_line_MHz": 39.7}, "Ga2": {"Vzz_1e21_V_per_m2": -13.0, "asymmetry": 0.41, "Vzz_axis": "towards a neighbouring Rh", "isotope": "69Ga", "quadrupole_coupling_size_MHz": 53.7, "highest_NQR_line_MHz": 27.6}}}, "ground_state": {"method": "r²SCAN", "program": "dft", "energy_above_hull_meV_per_atom": 16, "magnetic_order": "none"}, "notes_on_the_results": {"notes": ["By Löwdin's projections, Ga1's p orbital along the axis of Vzz holds 0.82 electrons, and the two across it 0.50 each on average; Ga2's p orbital along the axis of Vzz holds 0.81 electrons, and the two across it 0.61 each on average. These counts move charge from anions to cations, so they compare only between sites with like neighbours, and to about 0.03 electron. In our tests such counts followed large changes of a gradient, but not always those of about 10%.", "At Rh, a coarser mesh of k-points may change the gradient by up to a quarter, or by 0.04 × 10²¹ V/m² where it is small.", "The remaining notes are on the crystal's structure and ground state.", "Another structure of this formula, in space group Cmcm, lies 16 meV per atom below the crystal."]}, "run_times": {"this_property": ["r²SCAN single point with electric field gradients (16 atoms, 686 k-points): 16 s on 16 vCPUs (AMD EPYC).", "r²SCAN single point with electric field gradients (16 atoms, 320 k-points): 25 s on 4 vCPUs (AMD EPYC).", "r²SCAN single point (16 atoms, 320 k-points): 1.8 min on 4 vCPUs (Intel Xeon).", "Together these used 13 vCPU-minutes."]}}